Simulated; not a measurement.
{"formula": "Ti2Fe3Si4", "space_group": "Cmce", "property": "magnetocrystalline anisotropy and orbital moments", "method": {"name": "r²SCAN with spin–orbit coupling, in the projected form, by second variation, summed by tetrahedra, without the spins' canting", "program": "dft", "known_error": "On 20 ferromagnetic metals in our tests, given their measured structures and orders, it had the measured easy direction for 16 and the anisotropy constant within a factor of two for 10, but another order can reverse its sign. r²SCAN has no unique form for spins that can tilt. On 60 random magnets with small cells, in the DFT code but with smearing, older PAW data and coarser k-meshes, the spin–orbit part in its multicollinear form, which we trust less, differed from the projected form's by a median of 21%, and had the other sign for 6."}, "notes": ["These values belong to the calculated collinear order, which may well not be the real one, and another order would have others.", "The anisotropy field is 2K/M, the magnetic hardness is √(K/μ₀M²), and the bound on the energy product is for a coercivity as large as that field.", "The anisotropy is for 0 K, and includes the dipolar energy. We haven't tested the orbital moments against measurements.", "An element's sites are numbered as they come in the structure.", "The remaining notes are on the crystal's structure and ground state.", "r²SCAN puts the magnetic metals Cr, Fe and Co too low in energy beside many of their compounds, so one that has been made can seem unstable, most of all where that element is among its competing phases.", "r²SCAN can give a metal moments that are too large, or that the real one lacks, and can choose the wrong order."], "values": {"anisotropy_constant_MJ_per_m3": 0.63, "anisotropy_energy_meV_per_magnetic_atom": 0.22, "easy_axis": "c", "hard_axis": "b", "direction_is_clear_of_the_k_point_error": true, "anisotropy_field_T": 4.0, "magnetic_hardness_parameter": 2.22, "bound_on_the_energy_product_kJ_per_m3": 32, "spin_magnetisation_T": 0.4, "orbital_moments_μB": {"spins along c": {"Ti": 0.009, "Fe1": 0.021, "Fe2": 0.045}, "spins along a": {"Ti": 0.004, "Fe1": 0.009, "Fe2": 0.034}}}, "structure": {"cell": {"a": 4.983, "b": 13.834, "c": 6.56}, "sites": [["Ti", "8f", 0, 0.097, 0.3944], ["Fe", "4a", 0, 0, 0], ["Fe", "8e", 0.25, 0.2642, 0.25], ["Si", "8e", 0.25, 0.4356, 0.25], ["Si", "8f", 0, 0.168, 0.0236]], "relaxed_in": "r²SCAN", "starting_structure": "a guess, made by putting other elements into a known structure and scaling its cell"}, "ground_state": {"method": "r²SCAN", "program": "dft", "energy_above_hull_meV_per_atom": 57, "magnetic_order": "ferromagnetic"}, "notes_on_the_results": {"notes": ["Spin–orbit coupling is added to the collinear state by second variation. In r²SCAN the spin moments within atomic spheres are Fe1 0.50, Fe2 1.82, Si2 −0.06 μB. The magnetic atoms are taken to be those of Fe2.", "The easiest direction is c. Spins along a cost 0.224 meV per magnetic atom more, and along b, the hardest, 0.392. The barrier between the first two is K = 0.63 MJ/m³, to within about 0.01 from the k-points and how they are summed.", "In meV per magnetic atom, the energy along a less that along c is made of +0.244 from spin–orbit coupling in second variation with smearing, +0.000 from removing the smearing and −0.020 from the dipolar fields between the atoms (without a sample's shape). Half the change in each element's spin–orbit energy is Ti −0.006, Fe +0.251, Si −0.002. That splits what two elements cause together equally between them, and would add up to the first part if second order were exact.", "Orbital moments are means over a site's atoms, projected on orthogonalised (Löwdin) atomic orbitals, in second variation, and positive where parallel to the atom's spin.", "The dipolar part is summed over the spin density of the run without spin–orbit coupling. It leaves out each atom's field on itself, taking an atom to be all the points that lie nearest to it. With touching spheres as the atoms, it would be −0.018 meV per magnetic atom, in place of −0.020.", "In its projected form, r²SCAN sees the spin density only along the direction that is being tested, so a tilt of the spins away from that direction has no exchange field. Symmetry lets the spins cant when they lie along some of these directions. The projected form leaves out the energy of that canting, which can exceed the whole anisotropy, and reverse its sign.", "The finest k-mesh has 1,296 points. The directions' energies are summed on it by tetrahedra, which have no smearing but converge more slowly with the k-mesh. The density, the spin and orbital moments and the elements' shares have a Gaussian smearing of 0.1 eV. The PAW data and the cutoff, of 561 eV, are the defaults of the DFT code."]}, "run_times": {"this_property": ["r²SCAN single point (18 atoms, 162 k-points, spin-polarised): 43 s on 4 vCPUs (Intel Xeon).", "NumPy and SciPy, dipolar sum over the spin density: 12 s on 4 vCPUs (Intel Xeon).", "r²SCAN single point with force-theorem magnetic anisotropy, continued from the converged state (18 atoms, 162 k-points, 1,296-point k-mesh for the non-self-consistent bands, spin-polarised): 8.4 min on 4 vCPUs (Intel Xeon).", "Together these used 37 vCPU-minutes."]}}